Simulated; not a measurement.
{"formula": "Ba2InIrO6", "space_group": "Fm-3m", "property": "lattice thermal conductivity", "of": {"temperature_K": 300}, "method": {"name": "harmonic phonons by finite displacements in r²SCAN", "program": "Our DFT code for the forces and phonopy 4.13 for the interpolation, with our own scripts for the force constants and sums", "known_error": "In our tests of r²SCAN, 11 of 136 crystals with a measured structure had an imaginary mode, and in 7 crystals whose lowest mode was at 20i to 73i cm⁻¹, VASP's lay within 9 cm⁻¹ of it."}, "notes": ["The electrons are smeared by 0.15 eV, which weakens any anomaly that comes from the Fermi surface.", "The k-points can move a metal's low modes far: in our tests a denser mesh raised one by half in one metal, and made a large imaginary one real in another.", "The spectrum is that of this magnetic state, and weak moments that the real metal lacks could hide an instability.", "The values leave out spin–orbit coupling.", "The remaining notes are on the crystal's structure and ground state.", "Without a U, r²SCAN can turn an insulating oxide or halide with moments into a metal.", "The magnetic orders were compared without spin–orbit coupling, which is strong on Ir, and can change which is lowest.", "r²SCAN can give a metal moments that are too large, or that the real one lacks, and can choose the wrong order."], "caution": "Some of these results are doubtful; see the notes after them.", "values": {"conductivity_W_per_m_K": null}, "structure": {"cell": {"a": 8.226}, "sites": [["Ba", "8c", 0.25, 0.25, 0.25], ["In", "4a", 0, 0, 0], ["Ir", "4b", 0.5, 0.5, 0.5], ["O", "24e", 0.2601, 0, 0]], "relaxed_in": "r²SCAN", "starting_structure": "a calculated one from the Alexandria database"}, "ground_state": {"method": "r²SCAN", "program": "our DFT code", "energy_above_hull_meV_per_atom": 0, "magnetic_order": "ferromagnetic", "kind_of_order_is_decided_in_this_method": false}, "notes_on_the_results": {"notes": ["No conductivity was calculated, since the Boltzmann equation needs every phonon to be real.", "The imaginary modes weren't calculated again with more k-points, although too few can make one where the bands are steep.", "There are imaginary modes at 1 of the 3 wavevectors that were calculated. The lowest calculated mode is 361i cm⁻¹ at X. It has 100% of its kinetic energy on O, and moves the atoms mostly across the wavevector. O moves furthest. So in r²SCAN the crystal would distort at 0 K, but that functional can invent such a mode in a magnetic metal. In our test it gave a stable ferromagnet (hcp Co) a mode of about 250i cm⁻¹ in two codes, where PBEsol has a real one at 266 cm⁻¹.", "The remaining notes are on the crystal's structure and ground state.", "Learned potentials relaxed some other structures of this formula and put them higher, and DFT didn't calculate them, so one may still be lower.", "The magnetic order is undecided, since the lowest states are too close to rank with confidence.", "The Ir ions lie on a symmetry axis and, by a rough count from the net moment, may have their d level partly filled. Uniform strains that split it led to no clearly lower state, but no run started from a Jahn–Teller distortion that alternates from ion to ion. So r²SCAN could have missed a gap that needs such a distortion, or an order of the orbitals or charges.", "Spin–orbit coupling takes the ground state's density of states at the Fermi level from 0.41 to 0.22 per eV per atom.", "By the formula's charges, its Ir has four 5d electrons, and in an octahedron spin–orbit coupling usually leaves such an ion with no moment (J = 0). So the real crystal may well have no moments on Ir, and no order of them. In our tests K₂OsBr₆ and Ba₂YIrO₆ kept their moments even with the coupling, though both are really non-magnetic (Warzanowski et al., doi:10.1103/PhysRevB.108.125120, 2023; and Hammerath et al., arXiv:1707.06027, 2017)."]}, "run_times": {"this_property": ["Our DFT code, r²SCAN single point (10 atoms, 8×8×8 k-mesh, spin-polarised): 20 s on 4 vCPUs (Intel Xeon).", "Our DFT code, r²SCAN single point, 12 runs (spin-polarised): from 44 s to 2.5 min (both of those: 20 atoms, 256 k-points) on 16 vCPUs, summing to 16 min.", "phonopy, phonon spectrum and thermal properties from given force constants (10 atoms): 2 s on 4 vCPUs (AMD EPYC).", "phonopy, phonon density of states from given force constants (10 atoms): 2 s on 4 vCPUs (AMD EPYC).", "Together these used 4.3 vCPU-hours."]}}